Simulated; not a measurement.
{"formula": "CuSeS", "space_group": "P2_13", "property": "electric field gradients and quadrupole couplings", "method": {"name": "r²SCAN", "program": "dft", "known_error": "In our tests on 74 crystals, 83 quadrupole couplings of various elements lay typically 10% from the measured ones, and within 25% four times in five, though small ones can be far off."}, "notes": ["The gradients are for atoms at rest. Vzz is the tensor's principal value of largest size. A coupling is the size of eQVzz/h, for the isotope's tabulated quadrupole moment Q (Stone, IAEA, INDC(NDS)-0833, 2021)."], "caution": "Some of these results are doubtful; see the notes after them.", "values": {"sites": {"Cu": {"Vzz_1e21_V_per_m2": 0.53, "asymmetry": 0.0, "Vzz_axis": "along ⟨111⟩", "isotope": "63Cu", "quadrupole_coupling_size_MHz": 2.84, "highest_NQR_line_MHz": 1.42}, "Se": {"Vzz_1e21_V_per_m2": 41.9, "asymmetry": 0.0}, "S": {"Vzz_1e21_V_per_m2": 16.4, "asymmetry": 0.0, "isotope": "33S", "quadrupole_coupling_size_MHz": 27.5, "highest_NQR_line_MHz": 13.8}}}, "structure": {"cell": {"a": 5.962}, "sites": [["Cu", "4a", 0.0122, 0.0122, 0.0122], ["Se", "4a", 0.3916, 0.3916, 0.3916], ["S", "4a", 0.6032, 0.6032, 0.6032]], "relaxed_in": "r²SCAN", "starting_structure": "a calculated one from the Alexandria database"}, "ground_state": {"method": "r²SCAN", "program": "dft", "energy_above_hull_meV_per_atom": 58, "magnetic_order": "none"}, "notes_on_the_results": {"notes": ["Among the atoms of Cu, Vzz lies along 4 different directions.", "By Löwdin's projections, Cu's d orbitals hold 9.65 electrons, and dxy + dx²−y² − (dxz + dyz)/2 − dz² is 0.00, with z along the axis of Vzz. These counts move charge from anions to cations, so they compare only between sites with like neighbours, and to about 0.03 electron. A positive imbalance makes Vzz more positive, but uneven p orbitals, which aren't counted, often outweigh it.", "At Se and S, a coarser mesh of k-points may change the gradient by up to a quarter, or by 0.04 × 10²¹ V/m² where it is small."]}, "run_times": {"this_property": ["r²SCAN single point with electric field gradients (12 atoms, 1,024 k-points): 22 s on 16 vCPUs (Intel Xeon).", "r²SCAN single point with electric field gradients (12 atoms, 432 k-points): 28 s on 4 vCPUs (Intel Xeon).", "r²SCAN single point (12 atoms, 432 k-points): 50 s on 4 vCPUs (Intel Xeon).", "Together these used 11 vCPU-minutes."]}}